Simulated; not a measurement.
{"formula": "Ba3SrPd2", "space_group": "C2/m", "property": "electric field gradients and quadrupole couplings", "method": {"name": "r²SCAN+rVV10", "program": "our DFT code", "known_error": "In our tests on 74 crystals, 83 quadrupole couplings of various elements lay typically 10% from the measured ones, and within 25% four times in five, though small ones can be far off."}, "notes": ["The gradients are for atoms at rest. Vzz is the tensor's principal value of largest size. A coupling is the size of eQVzz/h, for the isotope's tabulated quadrupole moment Q (Stone, IAEA, INDC(NDS)-0833, 2021). A site's number counts its element's sites in the structure's order."], "caution": "Some of these results are doubtful; see the notes after them.", "values": {"sites": {"Ba1": {"Vzz_1e21_V_per_m2": 1.33, "asymmetry": 0.1, "Vzz_axis": "at 73° to its shortest bond (to Pd)", "isotope": "137Ba", "quadrupole_coupling_size_MHz": 7.57, "highest_NQR_line_MHz": 3.79}, "Ba2": {"Vzz_1e21_V_per_m2": 1.78, "asymmetry": 0.44, "Vzz_axis": "at 48° to its shortest bond (to Pd)", "isotope": "137Ba", "quadrupole_coupling_size_MHz": 10.1, "highest_NQR_line_MHz": 5.22}, "Ba3": {"Vzz_1e21_V_per_m2": 1.96, "asymmetry": 0.14, "Vzz_axis": "at 47° to its shortest bond (to Pd)", "isotope": "137Ba", "quadrupole_coupling_size_MHz": 11.2, "highest_NQR_line_MHz": 5.62}, "Sr": {"Vzz_1e21_V_per_m2": 1.38, "asymmetry": 0.08, "isotope": "87Sr", "quadrupole_coupling_size_MHz": 10.2, "highest_NQR_line_MHz": 1.7}, "Pd1": {"Vzz_1e21_V_per_m2": 2.63, "asymmetry": 0.45, "isotope": "105Pd", "quadrupole_coupling_size_MHz": 42.0, "highest_NQR_line_MHz": 12.1}, "Pd2": {"Vzz_1e21_V_per_m2": -2.53, "asymmetry": 0.57, "isotope": "105Pd", "quadrupole_coupling_size_MHz": 40.3, "highest_NQR_line_MHz": 11.5}}}, "structure": {"cell": {"a": 19.542, "b": 4.538, "c": 14.74, "beta": 127.77}, "sites": [["Ba", "4i", 0.0603, 0, 0.1949], ["Ba", "4i", 0.1845, 0, 0.555], ["Ba", "4i", 0.3094, 0, 0.9431], ["Sr", "4i", 0.4405, 0, 0.3042], ["Pd", "4i", 0.124, 0, 0.8715], ["Pd", "4i", 0.3743, 0, 0.6244]], "relaxed_in": "r²SCAN+rVV10", "starting_structure": "a calculated one from the Alexandria database"}, "ground_state": {"method": "r²SCAN+rVV10", "program": "our DFT code", "energy_above_hull_meV_per_atom": 15, "magnetic_order": "none"}, "notes_on_the_results": {"notes": ["The gradient at Pd1 and Pd2 is what is left of large parts that cancel. In our repeats of gradients over 0.3 × 10²¹ V/m² that passed our other checks, our DFT code's and VASP's sizes differed by over a quarter at 3 of 36 sites of Pd and 12 of 55 of Pt.", "At Sr, Pd1 and Pd2, a coarser mesh of k-points may change the gradient by up to a quarter, or by 0.04 × 10²¹ V/m² where it is small."]}, "run_times": {"this_property": ["Our DFT code, r²SCAN+rVV10 single point with electric field gradients, 2 runs (12 atoms): 29 s (225 k-points) and 32 s (432 k-points) on 16 vCPUs (AMD EPYC)."]}}